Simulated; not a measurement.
{"material": "amorphous Sb₅₁Te₄₉", "family": "selector and phase-change alloys", "design": {"base": "Sb", "second": "Te", "second_percent": 49, "third": null, "third_percent": 0, "fourth": null, "fourth_percent": 0}, "nominal_atomic_percent": {"Sb": 51.0, "Te": 49.0}, "method": "One cell of this glass, which learned potentials quenched from the melt and DFT then relaxed. One cell's values scatter about the glass's. The melts were cooled under a load, which was chosen to bring six trial glasses near their measured densities. So fast a quench leaves more disorder than a real glass has, and the composition may really crystallise or unmix. VASP then calculated the cells in r²SCAN+rVV10 at one k-point, without spin. A cell counts as relaxed if no force is over 0.15 eV/Å. A learned potential proposes how the ions follow a strain or a field, and directions in which it slides are pinned. That can leave one cell's modulus a fifth too high. The moduli are Voigt's averages, an upper bound. Neighbours are counted within 0.4 Å of the sum of their covalent radii but not across four-membered rings, and their means are over the atoms. The mean bond length averages each kind of bond's median. The formation energy is from the elements' crystals and molecules, whose runs had their own cutoff and k-meshes, with no correction. The electrons' responses are plain r²SCAN's. The spectrum is of independent electrons on a finer mesh, with the empty bands raised by HSE06's shift. Tauc's line is fitted where α is 100,000 to 400,000 per cm. The index is at 1550 nm, from that spectrum alone. The index leaves out the defects' absorption, below the Tauc gap or under 0.25 eV in r²SCAN. A nearly gapless cell's index can be a fifth from the others'.", "check_against_measurements": {"summary": "Against measurements on chalcogenide films and glasses, this method's mean error, and its root-mean-square error in a change, were: density 3% low and 4% (32 cases, and 1 with no value); Young's modulus 14% low and 20% (32 cases); index 7% high and 11% (18 cases); dielectric constant κ 4% high and 24% (8 cases, and 2 with no value); Tauc gap 22% low and 29% (27 cases). Over amorphous materials of all sorts, they were 1% high and 2% for 50 bond lengths, and 1% high and 13% for 53 coordination numbers. Between like materials the Tauc gap did no better than predicting no change. There were too few cases to judge dielectric constant κ. No formation energy or thermal conductivity was compared.", "properties": {"density": {"bar": "met", "least_change_taken_as_resolved": "10%"}, "Young's modulus": {"bar": "missed, with an error in a change of 20%, against a bar of 13% and 44% for predicting no change", "least_change_taken_as_resolved": "22%"}, "refractive index": {"bar": "missed, with an error in a change of 11%, against a bar of 3.5% and 22% for predicting no change", "least_change_taken_as_resolved": "13%"}, "mean bond length": {"bar": "missed, with an error in a change of 2.7% among films, against a bar of 2% and 22% for predicting no change", "least_change_taken_as_resolved": "4%"}, "mean coordination number": {"bar": "missed, with an error in a change of 13% (15% among films), against a bar of 10% and 69% for predicting no change", "least_change_taken_as_resolved": "17%"}}, "failed": {"Tauc gap, between like materials": "an error in a change of 29%, against a bar of 9% and 24% for predicting no change"}}, "atoms_in_the_cell": {"Sb": 50, "Te": 48}, "density_g_per_cm3": 5.881, "youngs_modulus_gpa": 22.159, "mean_coordination": 2.633, "mean_bond_length_angstrom": 2.895, "formation_energy_ev_per_atom": 0.032, "refractive_index": 5.228, "tauc_gap_ev": 0.588, "bulk_modulus_gpa": 17.845, "shear_modulus_gpa": 8.569, "hse06_gap_between_levels_at_gamma_ev": 0.736, "failures": ["It gave no response to a field. The electrons didn't reach self-consistency."], "structure_from_the_learned_potential": {"cubic_cell_side_angstrom": 14.822, "positions_angstrom": {"Sb": [[13.881, 8.44, 8.79], [6.688, 9.672, 4.94], [8.446, 10.721, 2.894], [0.582, 8.157, 13.018], [10.807, 9.674, 4.245], [0.52, 3.215, 8.808], [11.239, 8.37, 12.798], [9.925, 14.504, 9.868], [5.274, 12.364, 11.368], [12.398, 4.695, 13.931], [8.549, 8.391, 1.175], [7.748, 13.758, 4.518], [11.186, 4.448, 1.74], [7.339, 14.218, 0.451], [7.547, 6.987, 6.568], [0.271, 11.034, 10.09], [8.07, 1.127, 6.406], [3.821, 13.711, 9.266], [3.834, 1.308, 10.912], [10.947, 1.516, 1.45], [5.09, 3.086, 2.298], [2.971, 8.321, 6.599], [11.189, 13.161, 13.788], [8.982, 1.615, 12.271], [6.182, 7.179, 9.581], [12.891, 12.44, 8.718], [10.572, 4.566, 5.22], [4.943, 8.521, 13.323], [6.197, 4.308, 12.708], [9.837, 12.415, 6.031], [1.599, 14.286, 14.184], [3.991, 1.532, 6.608], [11.196, 7.663, 2.175], [3.12, 11.424, 0.023], [14.133, 14.816, 4.839], [11.23, 5.466, 9.239], [1.797, 13.717, 5.872], [4.956, 6.289, 3.636], [1.254, 13.726, 10.621], [3.062, 5.517, 0.066], [14.748, 10.691, 2.449], [2.081, 14.684, 2.204], [9.819, 6.015, 13.758], [12.82, 2.936, 6.042], [0.196, 4.808, 6.431], [0.933, 4.798, 11.171], [0.895, 2.299, 14.646], [13.854, 10.14, 6.262], [13.807, 1.204, 2.023], [7.972, 11.56, 8.061]], "Te": [[8.463, 13.535, 12.696], [4.782, 14.364, 13.342], [4.274, 9.056, 3.631], [10.361, 8.419, 10.127], [8.875, 4.55, 7.52], [9.168, 4.674, 11.385], [10.003, 13.46, 1.634], [4.256, 5.95, 11.305], [14.179, 6.611, 0.246], [1.729, 2.283, 5.179], [13.588, 4.077, 3.157], [1.985, 8.877, 0.7], [7.877, 2.205, 0.126], [4.291, 5.829, 6.384], [7.128, 14.152, 8.902], [12.732, 6.563, 6.908], [0.102, 14.651, 8.131], [9.306, 10.193, 13.875], [2.454, 4.213, 2.579], [3.539, 3.34, 8.75], [5.754, 6.355, 0.455], [14.797, 8.415, 4.247], [10.183, 11.601, 10.015], [12.268, 2.791, 8.984], [1.543, 11.162, 7.09], [0.1, 2.226, 11.951], [6.494, 2.321, 10.589], [1.644, 7.392, 9.015], [4.83, 0.306, 2.629], [9.313, 2.289, 4.002], [11.739, 1.2, 13.496], [3.971, 2.936, 14.04], [5.962, 3.05, 5.216], [2.75, 12.132, 3.15], [12.205, 10.108, 1.185], [13.959, 13.37, 0.635], [13.881, 10.544, 12.678], [12.678, 14.101, 11.007], [4.898, 9.414, 8.426], [3.082, 10.655, 11.979], [7.835, 6.417, 3.803], [13.343, 6.306, 11.216], [12.993, 12.383, 4.155], [9.747, 8.774, 6.78], [7.241, 8.756, 11.665], [5.729, 12.218, 5.842], [5.846, 10.717, 0.203], [10.836, 0.005, 7.135]]}}, "structure_relaxed_by_dft": {"cubic_cell_side_angstrom": 15.108, "positions_angstrom": {"Sb": [[14.253, 8.689, 8.829], [6.83, 9.713, 5.019], [8.55, 10.941, 3.07], [0.646, 8.363, 13.285], [10.945, 10.01, 4.439], [0.714, 3.3, 9.012], [11.491, 8.469, 13.061], [9.975, 14.739, 10.141], [5.306, 12.452, 11.299], [12.64, 4.744, 14.202], [8.781, 8.668, 1.272], [7.918, 13.98, 4.628], [11.508, 4.448, 1.742], [7.462, 14.497, 0.428], [7.82, 7.088, 6.754], [0.318, 11.253, 10.286], [8.155, 1.153, 6.496], [3.819, 13.926, 9.279], [3.998, 1.179, 11.071], [11.224, 1.491, 1.599], [5.153, 2.996, 2.334], [3.125, 8.674, 6.609], [11.276, 13.459, 14.027], [9.02, 1.679, 12.593], [6.303, 7.511, 9.689], [13.118, 12.689, 9.099], [10.837, 4.528, 5.423], [5.107, 8.765, 13.412], [6.23, 4.412, 12.819], [10.103, 12.811, 6.17], [1.533, 14.636, 14.65], [3.997, 1.695, 6.614], [11.421, 7.953, 2.424], [3.179, 11.584, 0.032], [13.649, 15.015, 4.938], [11.552, 5.559, 9.621], [1.244, 14.47, 5.935], [5.34, 6.311, 3.687], [1.405, 13.938, 10.761], [3.332, 5.565, 0.042], [15.01, 10.734, 2.48], [2.035, 14.666, 2.433], [10.062, 6.14, 14.146], [13.122, 3.013, 6.374], [0.166, 4.984, 6.712], [0.974, 4.837, 11.47], [1.037, 2.368, 15.019], [14.073, 10.389, 6.386], [14.066, 1.236, 2.353], [8.214, 11.734, 8.116]], "Te": [[8.543, 13.866, 12.953], [4.852, 14.469, 13.248], [4.668, 9.045, 3.353], [10.743, 8.63, 10.379], [9.17, 4.598, 7.715], [8.956, 4.905, 11.84], [9.997, 13.602, 1.55], [4.384, 6.184, 11.375], [14.354, 6.784, 0.136], [1.649, 2.396, 5.295], [13.799, 4.117, 3.377], [2.083, 8.973, 0.636], [7.946, 2.222, 0.15], [4.466, 6.142, 6.432], [7.283, 14.3, 8.952], [12.917, 6.646, 7.279], [15.068, 14.988, 8.515], [9.548, 10.33, 14.175], [2.697, 4.547, 2.66], [3.698, 3.479, 8.797], [6.056, 6.272, 0.301], [14.946, 8.568, 4.41], [10.324, 11.846, 10.225], [12.662, 2.927, 9.292], [1.407, 11.602, 7.023], [0.038, 2.344, 12.378], [6.637, 2.284, 10.735], [1.646, 7.415, 8.725], [4.781, 0.265, 2.87], [9.606, 2.259, 4.201], [11.874, 1.182, 13.92], [3.897, 2.8, 14.458], [6.025, 3.196, 5.263], [3.02, 12.087, 2.912], [12.533, 10.196, 1.125], [14.284, 13.677, 0.812], [14.294, 10.783, 12.93], [12.804, 14.426, 11.308], [4.998, 9.738, 8.547], [3.234, 10.622, 12.029], [8.235, 6.621, 3.992], [13.778, 6.475, 11.341], [13.049, 12.518, 3.808], [9.986, 8.974, 6.921], [7.434, 9.041, 11.789], [5.911, 12.334, 5.881], [5.949, 10.983, 0.002], [10.904, 0.137, 7.457]]}}, "run_times": ["melt and quench on a learned NEP in LAMMPS, and an anneal on PET-MAD-S 1.6, 6 runs (98 to 102 atoms): 943 to 1,373 s each on 4 vCPUs (AMD EPYC).", "r²SCAN+rVV10 relaxation in VASP, 4 runs (98 to 102 atoms): 1,258 to 3,515 s each on 16 vCPUs (AMD EPYC).", "r²SCAN response to a field in VASP (98 atoms): 4,082 s on 16 vCPUs (AMD EPYC).", "r²SCAN+rVV10 force constants in VASP (98 atoms): 632 s on 16 vCPUs (Intel Xeon).", "r²SCAN+rVV10 elastic constants in VASP, 3 runs (98 to 102 atoms): 1,302 to 1,472 s each on 16 vCPUs (AMD EPYC).", "HSE06 levels in VASP, 3 runs (98 to 102 atoms): 175 to 366 s each on 16 vCPUs (AMD EPYC, Intel Xeon).", "r²SCAN optical spectrum in VASP, 3 runs (98 to 102 atoms): 447 to 717 s each on 16 vCPUs (AMD EPYC, Intel Xeon).", "r²SCAN response to a field in VASP, with no result, 2 runs: 91 to 21,348 s each on 16 vCPUs (AMD EPYC).", "r²SCAN+rVV10 elastic constants in VASP, with no result: 6,577 s on 16 vCPUs (AMD EPYC)."]}